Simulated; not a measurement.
{"formula": "ZnSnO3", "space_group": "Pnma", "property": "orbital make-up of the electronic states", "method": {"name": "r²SCAN, with Löwdin's projections of the states", "program": "our DFT code", "known_error": "In our tests on 61 crystals, our DFT code and VASP agreed within 0.05 eV on a centre and 1 point on a share nine times in ten, but another choice of orbitals often changes a share by 10 to 60% of itself, and typically moves a centre by 0.1 eV, or by 0.3 for an early metal's d and 0.7 for a metal's p."}, "notes": ["Our DFT code projects the states on free atoms' orbitals, made orthogonal by Löwdin's method, and our own script averages over energy, so counts and shares are approximate.", "A shell's centre is the mean energy of the middle 80% of its filled states, over all its element's atoms, and its marks are the means around their 10% and 90% points. Its count includes its share of the bonds, so a formally empty shell has one too.", "What a shell has below the lowest energy that is counted, as in the 2s bands of N, O and F, is left out, so its count can be short.", "In our tests against measurement (in arXiv:1505.05245 and arXiv:2007.11150), r²SCAN put the d states of Zn and Cd 1.6 to 3.2 eV too high.", "Energies are from the valence-band top, and states are counted down to −12 eV, or −17 for Zn 3d and Sn 5s. A shell may have gaps between its marks, so its centre is a mean and needn't be a level. Weight in a distant band can pull a mark far out, and the centre too.", "The shares of the highest filled and the lowest empty state are means over any states that are degenerate with them. Those within 0.3 eV can differ, since a flatter band nearby can outweigh that state.", "These states are calculated without spin–orbit coupling, which would split Sn 5p.", "The remaining notes are on the crystal's structure and ground state.", "The gap of an oxide of Zn, Cd, In or tetravalent Sn in r²SCAN is often half the real one."], "caution": "Some of these results are doubtful; see the notes after them.", "values": {"filled_shells": {"Zn 3d": {"electrons_per_atom": 10.0, "centre_eV": -4.23, "lower_mark_eV": -5.1, "upper_mark_eV": -2.2}, "Sn 5s": {"electrons_per_atom": 0.6, "centre_eV": -6.49, "lower_mark_eV": -8.1, "upper_mark_eV": -3.7}, "Sn 5p": {"electrons_per_atom": 0.9, "centre_eV": -3.94, "lower_mark_eV": -5.8, "upper_mark_eV": -1.8}, "O 2p": {"electrons_per_atom": 5.1, "centre_eV": -2.29, "lower_mark_eV": -5.5, "upper_mark_eV": -0.3}}, "shares_within_0.3_eV_of_the_valence_band_top_percent": {"O 2p": 91, "Zn 3d": 6, "the rest": 2}, "shares_within_0.3_eV_of_the_conduction_band_bottom_percent": {"Sn 5s": 32, "O 2p": 10, "Sn 5p": 1, "the rest": 57}, "shares_of_the_highest_filled_state_percent": {"O 2p": 89, "Zn 3d": 9, "the rest": 2}, "shares_of_the_lowest_empty_state_percent": {"Sn 5s": 34, "O 2p": 5, "the rest": 62}}, "structure": {"cell": {"a": 5.323, "b": 7.809, "c": 5.292}, "sites": [["Zn", "4c", 0.0293, 0.25, 0.4927], ["Sn", "4a", 0, 0, 0], ["O", "4c", 0.4077, 0.25, 0.3735], ["O", "8d", 0.1727, 0.5701, 0.3317]], "relaxed_in": "r²SCAN", "starting_structure": "a calculated one from the Open Quantum Materials Database"}, "ground_state": {"method": "r²SCAN", "program": "our DFT code", "energy_above_hull_meV_per_atom": 73, "magnetic_order": "none"}, "notes_on_the_results": {"notes": ["The rest of the states lies in shells that aren't named, such as most elements' outer s, or in no orbital, as between the atoms. At the conduction-band bottom it is so large that the named shells are a poor description. Most metals' empty p shells aren't projected on, so their neighbours' counts and shares take in part of that weight.", "The remaining notes are on the crystal's structure and ground state.", "Another structure of this formula, one from the Materials Project in space group R3c, lies 41 meV per atom below the crystal."]}, "run_times": {"this_property": ["Our DFT code, r²SCAN single point with density of states (20 atoms, 100 k-points, 847-point k-mesh for the density of states): 24 s on 16 vCPUs (AMD EPYC)."]}}